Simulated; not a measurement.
{"material": "monolayer PdSe₂ on VSe₂", "family": "contacts to monolayer semiconductors", "design": {"channel": "PdSe2", "contact": "VSe2", "face": null}, "system": "monolayer PdSe₂ on VSe₂", "channel": "PdSe₂", "contact": "VSe₂", "contact_structure": "1T", "contact_face": "(0001)", "method": "One unstrained sheet on a slab of the contact, relaxed in r²SCAN+rVV10 by our DFT code, with 0.1 eV of Gaussian smearing, from a structure that the learned potential PET-MAD had chosen and relaxed. The free sheet's HSE06 band edges, with spin–orbit shifts from r²SCAN in VASP, are placed by the electrostatic potential at the sheet's innermost atoms. The values are the cells' weighted mean.", "check_against_measurements": {"summary": "Against published spectra of 18 monolayers on clean conductors (such as those of Bruix et al.), hole barriers were 0.20 eV off (root mean square, and 0.64 at worst), and the change from one channel to another 0.13 eV off, while three monolayer transistors' electron barriers (Xing et al. and Liu et al.) were 0.16 to 0.63 eV under the calculated ones. The change from one contact to another is much less sure: in those spectra it was 0.23 eV off, no better than predicting no change (0.20), and in devices, mostly of thicker flakes that were calculated as one sheet, it was 0.34 eV off against 0.42, a gain that rests on one laboratory's series, with only 5 of 14 large calculated changes measured at half their size or more. One more measured contact gave no result, as its relaxation didn't settle. A later comparison, with one spectrum each of MoSSe, WSSe, PtTe₂, phosphorene, arsenene and PbI₂ (such as that of Sakano et al.), was worse: their hole barriers were 0.38 eV off (0.73 for phosphorene), and a change of channel 0.41 eV, against 0.73 for predicting none. Beyond those, only the dichalcogenides of Mo and W, PtSe₂, InSe and GaSe were compared. The other properties, the metallic compounds and most of the other contacts weren't.", "properties": {"electron barrier": {"bar": "missed, with an error of 0.23 eV in a change of contact in spectra, against 0.20 for predicting no change, though it met the bar in devices and, over all the spectra, for a change of channel", "least_change_taken_as_resolved": "0.45 eV"}, "hole barrier": {"bar": "missed, with an error of 0.23 eV in a change of contact in spectra, against 0.20 for predicting no change, though it met the bar in devices and, over all the spectra, for a change of channel", "least_change_taken_as_resolved": "0.45 eV"}}, "failed": {"a barrier's change between two contacts, against spectra": "an error in a change of 0.23 eV, against a bar of 0.40 and 0.20 for predicting no change, though it beat that against devices"}}, "limits": "This is an ideal, clean and static contact to an undoped sheet, unlike a metal that is evaporated straight onto one. The free sheet's edges are moved rigidly, which leaves out the contact's screening of the gap and the mixing of their states. Barriers read from transistors can be far lower. Only pure Fe, Co and Ni have spin, and no charge density wave is looked for, though a contact's free top layer can relax into one. The sheet can shift one thin slab's work function by up to about 0.3 eV.", "definitions": "The electron barrier is the sheet's conduction edge less the Fermi level, and the hole barrier the Fermi level less its valence edge. The spacing is between the two facing planes of atoms. The work of separation parts the two without letting either relax.", "free_sheet": {"structure": "pentagonal", "lattice_A": [5.642, 5.847], "ionisation_energy_eV": 5.971, "electron_affinity_eV": 3.726}, "values": {"electron_barrier_eV": 1.454, "hole_barrier_eV": 0.791, "work_function_of_slab_underside_eV": 5.216, "vacuum_level_change_on_adding_sheet_eV": -0.005, "rigid_work_of_separation_J_per_m2": 0.313, "spacing_between_outer_planes_A": 3.085}, "cells": [{"contact_thickness": "2 layers", "contact_strains": [0.0158, 0.013], "area_A2": 98.95, "weight": 0.409, "values": {"electron_barrier_eV": 1.458, "hole_barrier_eV": 0.787, "work_function_of_slab_underside_eV": 5.27, "vacuum_level_change_on_adding_sheet_eV": -0.058, "rigid_work_of_separation_J_per_m2": 0.312, "spacing_between_outer_planes_A": 3.057}, "largest_force_eV_per_A": 0.015, "structure_from_learned_potential": {"cell_A": [[0.0, 5.847, 0.0], [-16.925, 0.0, 0.0], [0.0, 0.0, 27.946]], "symbols": ["Se", "Se", "Pd", "Pd", "Se", "Se", "Se", "Se", "Pd", "Pd", "Se", "Se", "Se", "Se", "Pd", "Pd", "Se", "Se", "Se", "Se", "Se", "Se", "Se", "Se", "Se", "Se", "Se", "Se", "V", "V", "V", "V", "V", "V", "V", "V", "V", "V", "Se", "Se", "Se", "Se", "Se", "Se", "Se", "Se", "Se", "Se", "Se", "Se", "Se", "Se", "Se", "Se", "Se", "Se", "Se", "Se", "V", "V", "V", "V", "V", "V", "V", "V", "V", "V", "Se", "Se", "Se", "Se", "Se", "Se", "Se", "Se", "Se", "Se"], "positions_A": [[-27.923, 6.162, 20.941], [-26.304, 9.106, 20.934], [-25.705, 6.872, 20.165], [-22.876, 9.799, 20.166], [-25.097, 10.484, 19.422], [-23.48, 7.56, 19.432], [-22.275, 6.185, 20.944], [-20.657, 9.101, 20.946], [-20.062, 6.869, 20.155], [-17.232, 9.778, 20.155], [-19.46, 10.467, 19.426], [-17.834, 7.537, 19.41], [-16.634, 6.164, 20.934], [-15.013, 9.081, 20.933], [-14.422, 6.849, 20.143], [-11.592, 9.778, 20.142], [-13.825, 10.447, 19.399], [-12.189, 7.524, 19.411], [-1.684, 2.918, 16.273], [0.012, -0.014, 16.295], [-5.065, 2.921, 16.289], [-3.378, 0.008, 16.273], [-8.453, 2.902, 16.293], [-6.765, -0.02, 16.286], [-11.84, 2.939, 16.264], [-10.149, -0.006, 16.297], [-15.227, 2.916, 16.298], [-13.53, 0.008, 16.265], [-3.379, 1.968, 14.739], [-1.68, 4.878, 14.75], [-6.758, 1.928, 14.755], [-5.07, 4.872, 14.746], [-10.146, 1.936, 14.75], [-8.46, 4.841, 14.754], [-13.538, 1.973, 14.744], [-11.832, 4.902, 14.736], [0.013, 1.918, 14.75], [-15.222, 4.848, 14.748], [-1.682, 0.969, 13.216], [-16.916, 3.887, 13.224], [-5.071, 0.969, 13.215], [-3.375, 3.899, 13.212], [-8.453, 0.959, 13.227], [-6.762, 3.883, 13.224], [-11.837, 0.98, 13.208], [-10.143, 3.89, 13.218], [-15.223, 0.967, 13.22], [-13.532, 3.9, 13.209], [-1.692, 2.923, 10.071], [0.0, 0.0, 10.071], [-5.077, 2.923, 10.071], [-3.385, 0.0, 10.071], [-8.462, 2.923, 10.071], [-6.77, 0.0, 10.071], [-11.847, 2.923, 10.071], [-10.155, 0.0, 10.071], [-15.232, 2.923, 10.071], [-13.54, 0.0, 10.071], [-3.385, 1.949, 8.54], [-1.692, 4.872, 8.54], [-6.77, 1.949, 8.54], [-5.077, 4.872, 8.54], [-10.155, 1.949, 8.54], [-8.462, 4.872, 8.54], [-13.54, 1.949, 8.54], [-11.847, 4.872, 8.54], [0.0, 1.949, 8.54], [-15.232, 4.872, 8.54], [-1.692, 0.974, 7.0], [-16.925, 3.898, 7.0], [-5.077, 0.974, 7.0], [-3.385, 3.898, 7.0], [-8.462, 0.974, 7.0], [-6.77, 3.898, 7.0], [-11.847, 0.974, 7.0], [-10.155, 3.898, 7.0], [-15.232, 0.974, 7.0], [-13.54, 3.898, 7.0]]}, "structure_after_dft": {"cell_A": [[0.0, 5.847, 0.0], [-16.925, 0.0, 0.0], [0.0, 0.0, 27.946]], "symbols": ["Se", "Se", "Pd", "Pd", "Se", "Se", "Se", "Se", "Pd", "Pd", "Se", "Se", "Se", "Se", "Pd", "Pd", "Se", "Se", "Se", "Se", "Se", "Se", "Se", "Se", "Se", "Se", "Se", "Se", "V", "V", "V", "V", "V", "V", "V", "V", "V", "V", "Se", "Se", "Se", "Se", "Se", "Se", "Se", "Se", "Se", "Se", "Se", "Se", "Se", "Se", "Se", "Se", "Se", "Se", "Se", "Se", "V", "V", "V", "V", "V", "V", "V", "V", "V", "V", "Se", "Se", "Se", "Se", "Se", "Se", "Se", "Se", "Se", "Se"], "positions_A": [[-27.922, 6.098, 20.863], [-26.317, 9.043, 20.872], [-25.706, 6.819, 20.108], [-22.871, 9.748, 20.11], [-25.09, 10.441, 19.371], [-23.487, 7.519, 19.379], [-22.26, 6.124, 20.877], [-20.658, 9.035, 20.872], [-20.059, 6.814, 20.081], [-17.228, 9.726, 20.066], [-19.456, 10.419, 19.348], [-17.837, 7.495, 19.325], [-16.624, 6.102, 20.843], [-15.018, 9.016, 20.84], [-14.42, 6.795, 20.051], [-11.59, 9.724, 20.063], [-13.817, 10.402, 19.311], [-12.187, 7.478, 19.326], [-1.672, 2.926, 16.233], [0.019, -0.085, 16.332], [-5.111, 2.992, 16.269], [-3.362, 0.11, 16.292], [-8.448, 2.833, 16.334], [-6.776, -0.061, 16.306], [-11.808, 3.035, 16.279], [-10.14, 0.002, 16.276], [-15.235, 2.87, 16.317], [-13.58, 0.073, 16.232], [-3.465, 2.233, 14.793], [-1.709, 4.904, 14.749], [-6.882, 1.747, 14.72], [-4.964, 5.068, 14.78], [-10.14, 1.941, 14.746], [-8.386, 4.598, 14.707], [-13.413, 2.163, 14.779], [-11.9, 5.163, 14.789], [0.089, 1.678, 14.703], [-15.349, 4.663, 14.711], [-1.701, 0.993, 13.241], [-16.954, 3.814, 13.209], [-5.072, 1.029, 13.198], [-3.394, 3.989, 13.171], [-8.481, 0.884, 13.207], [-6.729, 3.837, 13.247], [-11.847, 1.068, 13.168], [-10.162, 3.904, 13.245], [-15.185, 0.916, 13.243], [-13.53, 3.961, 13.195], [-1.692, 2.923, 10.119], [0.0, 0.0, 10.119], [-5.077, 2.923, 10.119], [-3.385, 0.0, 10.119], [-8.462, 2.923, 10.119], [-6.77, 0.0, 10.119], [-11.847, 2.923, 10.119], [-10.155, 0.0, 10.119], [-15.232, 2.923, 10.119], [-13.54, 0.0, 10.119], [-3.385, 1.949, 8.591], [-1.692, 4.872, 8.591], [-6.77, 1.949, 8.591], [-5.077, 4.872, 8.591], [-10.155, 1.949, 8.591], [-8.462, 4.872, 8.591], [-13.54, 1.949, 8.591], [-11.847, 4.872, 8.591], [0.0, 1.949, 8.591], [-15.232, 4.872, 8.591], [-1.692, 0.974, 7.048], [-16.925, 3.898, 7.048], [-5.077, 0.974, 7.048], [-3.385, 3.898, 7.048], [-8.462, 0.974, 7.048], [-6.77, 3.898, 7.048], [-11.847, 0.974, 7.048], [-10.155, 3.898, 7.048], [-15.232, 0.974, 7.048], [-13.54, 3.898, 7.048]]}}, {"contact_thickness": "2 layers", "contact_strains": [0.0026, -0.0225], "area_A2": 131.93, "weight": 0.591, "values": {"electron_barrier_eV": 1.451, "hole_barrier_eV": 0.794, "work_function_of_slab_underside_eV": 5.178, "vacuum_level_change_on_adding_sheet_eV": 0.032, "rigid_work_of_separation_J_per_m2": 0.313, "spacing_between_outer_planes_A": 3.105}, "largest_force_eV_per_A": 0.036, "structure_from_learned_potential": {"cell_A": [[5.642, 0.0, 0.0], [0.0, 23.386, 0.0], [0.0, 0.0, 28.423]], "symbols": ["Se", "Se", "Pd", "Pd", "Se", "Se", "Se", "Se", "Pd", "Pd", "Se", "Se", "Se", "Se", "Pd", "Pd", "Se", "Se", "Se", "Se", "Pd", "Pd", "Se", "Se", "Se", "Se", "Se", "Se", "Se", "Se", "Se", "Se", "Se", "Se", "Se", "Se", "Se", "Se", "V", "V", "V", "V", "V", "V", "V", "V", "V", "V", "V", "V", "V", "V", "Se", "Se", "Se", "Se", "Se", "Se", "Se", "Se", "Se", "Se", "Se", "Se", "Se", "Se", "Se", "Se", "Se", "Se", "Se", "Se", "Se", "Se", "Se", "Se", "Se", "Se", "Se", "Se", "V", "V", "V", "V", "V", "V", "V", "V", "V", "V", "V", "V", "V", "V", "Se", "Se", "Se", "Se", "Se", "Se", "Se", "Se", "Se", "Se", "Se", "Se", "Se", "Se"], "positions_A": [[4.762, 21.311, 21.235], [6.374, 24.249, 21.384], [6.976, 22.05, 20.501], [9.805, 24.967, 20.618], [7.569, 25.642, 19.884], [9.206, 22.762, 19.791], [4.766, 27.195, 21.423], [6.372, 30.139, 21.331], [6.973, 27.881, 20.618], [9.801, 30.789, 20.502], [7.565, 31.418, 19.727], [9.212, 28.517, 19.857], [4.762, 33.058, 21.175], [6.378, 35.971, 21.037], [6.973, 33.707, 20.341], [9.804, 36.634, 20.226], [7.58, 37.316, 19.493], [9.206, 34.348, 19.582], [4.756, 38.877, 20.983], [6.381, 41.783, 21.066], [6.974, 39.575, 20.214], [9.805, 42.51, 20.329], [7.584, 43.242, 19.634], [9.194, 40.29, 19.501], [2.777, 1.663, 16.505], [-0.048, -0.008, 16.52], [2.759, 5.023, 16.51], [-0.053, 3.342, 16.532], [2.78, 8.373, 16.476], [-0.05, 6.692, 16.516], [2.76, 11.708, 16.45], [-0.044, 10.032, 16.479], [2.776, 15.029, 16.439], [-0.055, 13.362, 16.463], [2.77, 18.358, 16.458], [-0.037, 16.693, 16.462], [2.76, 21.694, 16.494], [-0.058, 20.031, 16.496], [1.836, 3.335, 14.952], [4.674, 1.667, 14.948], [1.838, 6.684, 14.937], [4.654, 5.006, 14.956], [1.847, 10.021, 14.896], [4.678, 8.345, 14.92], [1.826, 13.365, 14.879], [4.656, 11.683, 14.9], [1.859, 16.698, 14.88], [4.671, 15.028, 14.886], [1.826, 20.038, 14.914], [4.668, 18.367, 14.907], [1.845, -0.008, 14.94], [4.651, 21.716, 14.94], [0.916, 1.669, 13.382], [3.736, 0.001, 13.379], [0.909, 5.001, 13.388], [3.733, 3.337, 13.39], [0.918, 8.335, 13.353], [3.735, 6.666, 13.376], [0.91, 11.68, 13.332], [3.74, 10.007, 13.343], [0.916, 15.031, 13.319], [3.735, 13.354, 13.33], [0.914, 18.379, 13.338], [3.745, 16.705, 13.327], [0.908, 21.72, 13.371], [3.733, 20.05, 13.362], [2.821, 1.67, 10.133], [0.0, 0.0, 10.133], [2.821, 5.011, 10.133], [0.0, 3.341, 10.133], [2.821, 8.352, 10.133], [0.0, 6.682, 10.133], [2.821, 11.693, 10.133], [0.0, 10.023, 10.133], [2.821, 15.034, 10.133], [0.0, 13.364, 10.133], [2.821, 18.375, 10.133], [0.0, 16.704, 10.133], [2.821, 21.716, 10.133], [0.0, 20.045, 10.133], [1.88, 3.341, 8.569], [4.701, 1.67, 8.569], [1.88, 6.682, 8.569], [4.701, 5.011, 8.569], [1.88, 10.023, 8.569], [4.701, 8.352, 8.569], [1.88, 13.364, 8.569], [4.701, 11.693, 8.569], [1.88, 16.704, 8.569], [4.701, 15.034, 8.569], [1.88, 20.045, 8.569], [4.701, 18.375, 8.569], [1.88, 0.0, 8.569], [4.701, 21.716, 8.569], [0.94, 1.67, 7.0], [3.761, 0.0, 7.0], [0.94, 5.011, 7.0], [3.761, 3.341, 7.0], [0.94, 8.352, 7.0], [3.761, 6.682, 7.0], [0.94, 11.693, 7.0], [3.761, 10.023, 7.0], [0.94, 15.034, 7.0], [3.761, 13.364, 7.0], [0.94, 18.375, 7.0], [3.761, 16.704, 7.0], [0.94, 21.716, 7.0], [3.761, 20.045, 7.0]]}, "structure_after_dft": {"cell_A": [[5.642, 0.0, 0.0], [0.0, 23.386, 0.0], [0.0, 0.0, 28.423]], "symbols": ["Se", "Se", "Pd", "Pd", "Se", "Se", "Se", "Se", "Pd", "Pd", "Se", "Se", "Se", "Se", "Pd", "Pd", "Se", "Se", "Se", "Se", "Pd", "Pd", "Se", "Se", "Se", "Se", "Se", "Se", "Se", "Se", "Se", "Se", "Se", "Se", "Se", "Se", "Se", "Se", "V", "V", "V", "V", "V", "V", "V", "V", "V", "V", "V", "V", "V", "V", "Se", "Se", "Se", "Se", "Se", "Se", "Se", "Se", "Se", "Se", "Se", "Se", "Se", "Se", "Se", "Se", "Se", "Se", "Se", "Se", "Se", "Se", "Se", "Se", "Se", "Se", "Se", "Se", "V", "V", "V", "V", "V", "V", "V", "V", "V", "V", "V", "V", "V", "V", "Se", "Se", "Se", "Se", "Se", "Se", "Se", "Se", "Se", "Se", "Se", "Se", "Se", "Se"], "positions_A": [[4.758, 21.27, 21.1], [6.353, 24.207, 21.328], [6.964, 22.036, 20.399], [9.794, 24.958, 20.587], [7.56, 25.651, 19.862], [9.186, 22.786, 19.712], [4.764, 27.17, 21.42], [6.352, 30.127, 21.305], [6.963, 27.871, 20.612], [9.79, 30.776, 20.461], [7.552, 31.393, 19.672], [9.203, 28.506, 19.851], [4.76, 33.046, 21.093], [6.358, 35.947, 20.907], [6.965, 33.685, 20.246], [9.793, 36.61, 20.078], [7.569, 37.29, 19.344], [9.195, 34.32, 19.471], [4.754, 38.852, 20.797], [6.359, 41.747, 20.892], [6.965, 39.552, 20.038], [9.793, 42.493, 20.164], [7.576, 43.253, 19.494], [9.178, 40.286, 19.319], [2.829, 1.702, 16.522], [-0.008, -0.056, 16.513], [2.66, 5.033, 16.572], [-0.106, 3.348, 16.548], [2.831, 8.348, 16.48], [-0.104, 6.703, 16.526], [2.686, 11.722, 16.452], [-0.006, 10.09, 16.466], [2.782, 15.007, 16.362], [-0.136, 13.374, 16.481], [2.769, 18.384, 16.387], [0.03, 16.7, 16.469], [2.69, 21.685, 16.504], [-0.14, 20.028, 16.519], [1.71, 3.421, 14.955], [4.883, 1.549, 15.015], [1.714, 6.62, 14.933], [4.399, 5.018, 14.926], [2.015, 9.895, 14.933], [4.881, 8.481, 14.974], [1.587, 13.26, 14.817], [4.454, 11.838, 14.84], [2.059, 16.7, 14.884], [4.76, 15.125, 14.876], [1.58, 20.152, 14.856], [4.738, 18.295, 14.895], [2.023, 0.137, 14.99], [4.453, 21.575, 14.886], [0.954, 1.678, 13.363], [3.769, 0.017, 13.365], [0.803, 5.008, 13.378], [3.687, 3.317, 13.453], [0.952, 8.342, 13.322], [3.688, 6.701, 13.429], [0.838, 11.643, 13.334], [3.772, 10.011, 13.319], [0.928, 15.039, 13.291], [3.648, 13.399, 13.308], [0.921, 18.389, 13.316], [3.8, 16.714, 13.252], [0.836, 21.776, 13.382], [3.643, 20.027, 13.341], [2.821, 1.67, 10.196], [0.0, 0.0, 10.196], [2.821, 5.011, 10.196], [0.0, 3.341, 10.196], [2.821, 8.352, 10.196], [0.0, 6.682, 10.196], [2.821, 11.693, 10.196], [0.0, 10.023, 10.196], [2.821, 15.034, 10.196], [0.0, 13.364, 10.196], [2.821, 18.375, 10.196], [0.0, 16.704, 10.196], [2.821, 21.716, 10.196], [0.0, 20.045, 10.196], [1.88, 3.341, 8.638], [4.701, 1.67, 8.638], [1.88, 6.682, 8.638], [4.701, 5.011, 8.638], [1.88, 10.023, 8.638], [4.701, 8.352, 8.638], [1.88, 13.364, 8.638], [4.701, 11.693, 8.638], [1.88, 16.704, 8.638], [4.701, 15.034, 8.638], [1.88, 20.045, 8.638], [4.701, 18.375, 8.638], [1.88, 0.0, 8.638], [4.701, 21.716, 8.638], [0.94, 1.67, 7.065], [3.761, 0.0, 7.065], [0.94, 5.011, 7.065], [3.761, 3.341, 7.065], [0.94, 8.352, 7.065], [3.761, 6.682, 7.065], [0.94, 11.693, 7.065], [3.761, 10.023, 7.065], [0.94, 15.034, 7.065], [3.761, 13.364, 7.065], [0.94, 18.375, 7.065], [3.761, 16.704, 7.065], [0.94, 21.716, 7.065], [3.761, 20.045, 7.065]]}}], "notes_on_the_results": {"notes": ["in the first cell, the contact's top layer has distorted, by up to 0.30 Å, as in a charge density wave that fits this cell or by the sheet's pull, while the slab's bottom was held flat, so the barriers and the step in the vacuum level include any change that this makes in the contact", "in the second cell, the contact's top layer has distorted, by up to 0.29 Å, as in a charge density wave that fits this cell or by the sheet's pull, while the slab's bottom was held flat, so the barriers and the step in the vacuum level include any change that this makes in the contact", "in the second cell, the atoms of the sheet's lowest plane lie from 2.83 to 3.38 Å over the contact's top plane, and the barriers are means over places that differ by up to 0.05 eV"]}, "run_times": ["starting structure from the learned potential PET-MAD, 2 runs (78 to 108 atoms): 57 to 70 s each on 16 vCPUs (AMD EPYC).", "r²SCAN+rVV10 relaxation in our DFT code (78 atoms): 2,447 s on 16 vCPUs (AMD EPYC).", "r²SCAN+rVV10 single point in our DFT code, 2 runs (78 to 108 atoms): 107 to 205 s each on 60 vCPUs (AMD EPYC).", "r²SCAN+rVV10 single points on the whole and its two parts in our DFT code (78 atoms): 319 s on 16 vCPUs (AMD EPYC).", "r²SCAN+rVV10 relaxation in our DFT code (108 atoms): 2,559 s on 60 vCPUs (Intel Xeon).", "r²SCAN+rVV10 single points on the whole and its two parts in our DFT code (108 atoms): 404 s on 60 vCPUs (AMD EPYC)."]}